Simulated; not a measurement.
{"formula": "Ca3Mg9Zn2", "space_group": "Immm", "property": "relaxed structure and formation energy", "method": {"name": "r²SCAN", "program": "dft", "known_error": "On alloys and other crystals with few anions or none in our tests, it missed measured formation enthalpies by 0.05 eV per atom and volumes by 1.5% on average. Its competing phases and elements may have used any of our builds. Put on one zero, their energies agreed within 0.13 meV per atom in nine of ten, but about one magnetic run in fifty ended in another state."}, "notes": ["A learned potential took the relaxation's first steps, and DFT finished it. No distortion of lower symmetry was looked for, except any that an order of spins or orbitals brings, so the crystal may be unstable against one.", "The hull is built from a list of measured and predicted phases of these elements, in the same method. Most of those were relaxed by a learned potential and then loosely by DFT, which in a few left the potential's cell as it was.", "The states at the Fermi level are averaged over about 0.1 eV.", "A label such as Ca1 counts that element's sites, in the structure's order.", "The formation energy is relative to fcc Ca, hcp Mg and hcp Zn.", "Our list of phases has no other structure of this formula, so none was compared."], "structure": {"cell": {"a": 4.847, "b": 11.513, "c": 12.573}, "sites": [["Ca", "2a", 0, 0, 0], ["Ca", "4i", 0, 0, 0.2999], ["Mg", "2d", 0.5, 0, 0.5], ["Mg", "8l", 0, 0.2803, 0.1304], ["Mg", "8l", 0, 0.3665, 0.3653], ["Zn", "4h", 0, 0.1675, 0.5]], "relaxed_in": "r²SCAN", "before_relaxation": {"source": "a calculated one from the Alexandria database", "space_group": "Immm", "cell": {"a": 4.889, "b": 11.366, "c": 12.775}, "sites": [["Ca", "2a", 0, 0, 0], ["Ca", "4i", 0, 0, 0.2976], ["Mg", "2d", 0.5, 0, 0.5], ["Mg", "8l", 0, 0.2809, 0.1341], ["Mg", "8l", 0, 0.3657, 0.3655], ["Zn", "4h", 0, 0.1627, 0.5]]}}, "values": {"formation_energy_eV_per_atom": -0.045, "energy_above_hull_meV_per_atom": 83, "cohesive_energy_eV_per_atom": 1.8, "band_gap_eV": 0.0, "states_at_fermi_level_per_eV_per_atom": 0.55, "unenhanced_sommerfeld_coefficient_mJ_per_K2_per_mol_of_atoms": 1.29, "density_g_per_cm3": 2.22, "volume_Å3_per_atom": 25.06, "magnetic_order": "none", "dimensions_of_bonding": 3, "is_polar": false, "nearest_neighbours_Å": {"Mg–Zn": 2.85, "Mg–Mg": 2.95, "Ca–Zn": 3.17, "Ca–Mg": 3.33}, "neighbours": {"Ca1": "12 Mg (8 at 3.33 and 4 at 3.62 Å) and 2 Ca at 3.77 Å", "Ca2": "2 Zn at 3.17 Å (75° apart), 12 Mg at 3.49 to 3.87 Å and 1 Ca at 3.77 Å", "Mg1": "4 Mg at 3.01 Å, 4 Zn at 3.10 Å and 4 Ca at 3.49 Å", "Mg2": "5 Mg at 2.95 to 3.28 Å, 2 Zn at 2.99 Å and 4 Ca (2 at 3.61, 1 at 3.62 and 1 at 3.87 Å)", "Mg3": "1 Zn at 2.85 Å, 5 Mg at 2.95 to 3.39 Å and 4 Ca (2 at 3.33 and 2 at 3.54 Å)", "Zn": "8 Mg (2 at 2.85, 4 at 2.99 and 2 at 3.10 Å) and 2 Ca at 3.17 Å"}, "shortest_distances_of_other_pairs_Å": {"Zn–Zn": 3.86}, "lowest_mixture_of_other_formulas": [{"formula": "CaMg2Zn", "space_group": "Cmcm", "share_of_atoms": 0.571, "formation_energy_eV_per_atom": -0.175, "structure_is_from": "OQMD"}, {"formula": "CaMg2", "space_group": "P6_3/mmc", "share_of_atoms": 0.214, "formation_energy_eV_per_atom": -0.131, "structure_is_from": "the Materials Project"}, {"formula": "Mg", "share_of_atoms": 0.214}], "energy_above_that_mixture_meV_per_atom": 83}, "notes_on_the_results": {"notes": ["No moments survive from a start with parallel spins."]}, "run_times": {"relaxation_and_ground_state": ["The learned potential PET-MAD, first guess at the structure, which DFT may not use (14 atoms): 14 s on 4 vCPUs (AMD EPYC).", "r²SCAN single point, 2 runs (14 atoms): 12 s (96 k-points, light settings) and 18 s (24 k-points, spin-polarised) on 4 vCPUs (AMD EPYC).", "r²SCAN single point, 2 runs (14 atoms): 10 s (320 k-points) and 12 s (96 k-points, spin-polarised, light settings) on 16 vCPUs (AMD EPYC).", "r²SCAN relaxation (14 atoms, 135 k-points, 4 steps): 10 s on 16 vCPUs (AMD EPYC).", "r²SCAN single point with band energies (14 atoms, 144 k-points, bands at 114 k-points): 15 s on 16 vCPUs (AMD EPYC).", "Together these used 15 vCPU-minutes."]}}